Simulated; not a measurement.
{"formula": "Y3Ag4Al4", "space_group": "Immm", "property": "orbital make-up of the electronic states", "method": {"name": "r²SCAN, with Löwdin's projections of the states", "program": "our DFT code", "known_error": "In our tests on 61 crystals, our DFT code and VASP agreed within 0.05 eV on a centre and 1 point on a share nine times in ten, but another choice of orbitals often changes a share by 10 to 60% of itself, and typically moves a centre by 0.1 eV, or by 0.3 for an early metal's d and 0.7 for a metal's p."}, "notes": ["Our DFT code projects the states on free atoms' orbitals, made orthogonal by Löwdin's method, and our own script averages over energy, so counts and shares are approximate.", "A shell's centre is the mean energy of the middle 80% of its filled states, over all its element's atoms, and its marks are the means around their 10% and 90% points. Its count includes its share of the bonds, so a formally empty shell has one too.", "Energies are from the Fermi level, and states are counted down to −12 eV, or −17 for Y 4d and Al 3p. A shell may have gaps between its marks, so its centre is a mean and needn't be a level. Weight in a distant band can pull a mark far out, and the centre too.", "Densities of states are of both spins, and are converged to about 5%, except beside narrow peaks and in dips. Those at the Fermi level are averaged over about 0.1 eV, so beside a steep edge they take in its tail.", "The rest of the states lies in shells that aren't named, such as most elements' outer s, or in no orbital, as between the atoms. Most metals' empty p shells aren't projected on, so their neighbours' counts and shares take in part of that weight.", "The d shell of Y is wide enough to take in part of the neighbours' states, so its weight in the filled states and at the Fermi level can be too high."], "structure": {"cell": {"a": 3.576, "b": 4.576, "c": 27.833}, "sites": [["Y", "2a", 0, 0, 0], ["Y", "4j", 0.5, 0, 0.3564], ["Ag", "4i", 0, 0, 0.2604], ["Ag", "4j", 0.5, 0, 0.0942], ["Al", "4i", 0, 0, 0.4524], ["Al", "4j", 0.5, 0, 0.1884]], "relaxed_in": "r²SCAN", "starting_structure": "a calculated one from the Alexandria database"}, "values": {"filled_shells": {"Y 4d": {"electrons_per_atom": 2.1, "centre_eV": -2.02, "lower_mark_eV": -5.7, "upper_mark_eV": -0.3}, "Ag 4d": {"electrons_per_atom": 9.7, "centre_eV": -5.34, "lower_mark_eV": -6.2, "upper_mark_eV": -4.3}, "Al 3p": {"electrons_per_atom": 2.5, "centre_eV": -2.33, "lower_mark_eV": -5.8, "upper_mark_eV": -0.4}}, "states_at_the_fermi_level_per_eV_per_atom": 0.48, "mean_states_per_eV_per_atom_in_ranges_from_the_fermi_level": {"−1.5 to 0 eV": 0.55, "−0.3 to 0 eV": 0.49, "0 to 0.3 eV": 0.46, "0 to 1.5 eV": 0.42}, "shares_at_the_fermi_level_percent": {"Y 4d": 52, "Al 3p": 30, "Ag 4d": 5, "the rest": 13}, "states_at_the_fermi_level_per_eV_per_atom_of_its_element": {"Y 4d": 0.92, "Ag 4d": 0.067, "Al 3p": 0.4}}, "ground_state": {"method": "r²SCAN", "program": "our DFT code", "energy_above_hull_meV_per_atom": 57, "magnetic_order": "none"}, "notes_on_the_results": {"notes": ["Within 1.5 eV of the Fermi level the density of states, per eV and atom and averaged over about 0.1 eV, is highest (0.64) at −1.15 eV. It stays above half of that from −2.58 to +1.48 eV, which reaches beyond those 1.5 eV. Within 1.5 eV of the Fermi level it is lowest (0.31) at the upper end of that range."]}, "run_times": {"this_property": ["Our DFT code, r²SCAN single point with density of states (11 atoms, 10×10×10 k-mesh, 19×19×19 k-mesh for the density of states): 99 s on 16 vCPUs (AMD EPYC)."]}}